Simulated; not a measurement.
{"formula": "CaAlF5", "space_group": "P2_1/c", "property": "orbital make-up of the electronic states", "method": {"name": "r²SCAN, with Löwdin's projections of the states", "program": "our DFT code", "known_error": "In our tests on 61 crystals, our DFT code and VASP agreed within 0.05 eV on a centre and 1 point on a share nine times in ten, but another choice of orbitals often changes a share by 10 to 60% of itself, and typically moves a centre by 0.1 eV, or by 0.3 for an early metal's d and 0.7 for a metal's p."}, "notes": ["Our DFT code projects the states on free atoms' orbitals, made orthogonal by Löwdin's method, and our own script averages over energy, so counts and shares are approximate.", "A shell's centre is the mean energy of the middle 80% of its filled states, over all its element's atoms, and its marks are the means around their 10% and 90% points. Its count includes its share of the bonds, so a formally empty shell has one too.", "What a shell has below the lowest energy that is counted, as in the 2s bands of N, O and F, is left out, so its count can be short.", "Energies are from the valence-band top, and states are counted down to −12 eV. A shell may have gaps between its marks, so its centre is a mean and needn't be a level. Weight in a distant band can pull a mark far out, and the centre too.", "The shares of the highest filled and the lowest empty state are means over any states that are degenerate with them. Those within 0.3 eV can differ, since a flatter band nearby can outweigh that state.", "The empty d shell of Ca is projected on for the shares, and not for the counts.", "The d shell of Ca is wide enough to take in part of the neighbours' states, so its weight in the filled states can be too high.", "The remaining notes are on the crystal's structure and ground state.", "The gap of a halide in r²SCAN is typically 25 to 35% too narrow, by our tests."], "caution": "Some of these results are doubtful; see the notes after them.", "values": {"filled_shells": {"Al 3p": {"electrons_per_atom": 0.5, "centre_eV": -3.18, "lower_mark_eV": -4.8, "upper_mark_eV": -1.5}, "F 2p": {"electrons_per_atom": 5.7, "centre_eV": -1.78, "lower_mark_eV": -3.7, "upper_mark_eV": -0.4}}, "shares_within_0.3_eV_of_the_valence_band_top_percent": {"F 2p": 99, "Ca 3d": 1}, "shares_within_0.3_eV_of_the_conduction_band_bottom_percent": {"Al 3p": 2, "F 2p": 1, "Ca 3d": 1, "the rest": 96}, "shares_of_the_highest_filled_state_percent": {"F 2p": 100}, "shares_of_the_lowest_empty_state_percent": {"the rest": 99}}, "structure": {"cell": {"a": 5.334, "b": 9.83, "c": 7.305, "beta": 109.8}, "sites": [["Ca", "4e", 0.0297, 0.0199, 0.2552], ["Al", "4e", 0.3952, 0.247, 0.5996], ["F", "4e", 0.1182, 0.1265, 0.5562], ["F", "4e", 0.1518, 0.1184, 0.0089], ["F", "4e", 0.3418, 0.6383, 0.3616], ["F", "4e", 0.3634, 0.212, 0.341], ["F", "4e", 0.3879, 0.6092, 0.8159]], "relaxed_in": "r²SCAN", "starting_structure": "a calculated one from the Materials Project"}, "ground_state": {"method": "r²SCAN", "program": "our DFT code", "energy_above_hull_meV_per_atom": 7, "magnetic_order": "none"}, "notes_on_the_results": {"notes": ["The rest of the states lies in shells that aren't named, such as most elements' outer s, or in no orbital, as between the atoms. At the conduction-band bottom it is so large that the named shells are a poor description. Most metals' empty p shells aren't projected on, so their neighbours' counts and shares take in part of that weight."]}, "run_times": {"this_property": ["Our DFT code, r²SCAN single point with density of states, 2 runs (28 atoms, 60 k-points, 528-point k-mesh for the density of states): 47 to 48 s each on 16 vCPUs (AMD EPYC).", "Of these, the runs added for the analysis of the shells (methods run: r²SCAN) used 13 vCPU-minutes.", "Of these, the runs added for the analysis of the band edges (methods run: r²SCAN) used 13 vCPU-minutes.", "A calculation may also rest on runs that weren't added for it."]}}